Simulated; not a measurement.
{"formula": "Rb3CuSe2", "space_group": "R-3c", "property": "spin–orbit splittings at the band edges", "method": {"name": "r²SCAN with spin–orbit coupling", "program": "dft", "known_error": "In our tests on 11 semiconductors with no atom heavier than tellurium, r²SCAN's split-off energies were typically 5% under the measured ones (in Carrier and Wei, arXiv:cond-mat/0403409), while its gaps are usually too narrow, and its spin splittings have had only one test against measurement (Sakano et al., arXiv:1205.3005)."}, "notes": ["The bands, and so the gap, were made self-consistent with spin–orbit coupling, with no atom moved.", "The crystal has an inversion, which with time reversal keeps every level twofold, so no band's spins are split.", "The remaining notes are on the crystal's structure and ground state.", "r²SCAN+rVV10 puts Cu's and Ag's filled d levels too high, so such a compound's gap is typically 0.6 to 1.1 eV too narrow, and can close."], "values": {"r²SCAN_gap_without_the_coupling_eV": 2.16, "r²SCAN_gap_with_the_coupling_eV": 2.08, "valence_top_at": "Γ", "conduction_bottom_at": "Γ", "valence_spin_splitting_meV": 0, "valence_spin_splitting_coefficient_α_eV_Å": 0, "conduction_spin_splitting_meV": 0, "conduction_spin_splitting_coefficient_α_eV_Å": 0}, "structure": {"cell": {"a": 9.266, "c": 17.988}, "sites": [["Rb", "18e", 0.2837, 0, 0.25], ["Cu", "6b", 0, 0, 0], ["Se", "12c", 0, 0, 0.1245]], "relaxed_in": "r²SCAN+rVV10", "starting_structure": "a calculated one from the Open Quantum Materials Database"}, "ground_state": {"method": "r²SCAN+rVV10", "program": "dft", "energy_above_hull_meV_per_atom": 0, "magnetic_order": "none"}, "notes_on_the_results": {"notes": ["Without the coupling, neither edge is a threefold level that lies clear of the other bands, so no split-off energy is given."]}, "run_times": {"this_property": ["r²SCAN single point, 2 runs (12 atoms): 10 s (3×3×3 k-mesh) and 20 s (80 k-points) on 4 vCPUs (Intel Xeon).", "r²SCAN single point with band energies, 2 runs (12 atoms, 3×3×3 k-mesh): 6 s (bands at 3 k-points) and 12 s (bands at 35 k-points) on 4 vCPUs (AMD EPYC).", "r²SCAN+SOC single point with band energies (12 atoms, 3×3×3 k-mesh, with a search for the band edges over many further k-points): 12 s on 16 vCPUs (Intel Xeon).", "Together these used 6.4 vCPU-minutes."]}}